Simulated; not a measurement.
{"formula": "Nb3Rh3Pd2", "space_group": "Immm", "property": "relaxed structure and formation energy", "method": {"name": "r²SCAN", "program": "dft", "known_error": "On alloys and other crystals with few anions or none in our tests, it missed measured formation enthalpies by 0.05 eV per atom and volumes by 1.5% on average. Its competing phases and elements may have used any of our builds. Put on one zero, their energies agreed within 0.13 meV per atom in nine of ten, but about one magnetic run in fifty ended in another state."}, "notes": ["A learned potential took the relaxation's first steps, and DFT finished it. No distortion of lower symmetry was looked for, except any that an order of spins or orbitals brings, so the crystal may be unstable against one.", "The hull is built from a list of measured and predicted phases of these elements, in the same method. Most of those were relaxed by a learned potential and then loosely by DFT, which in a few left the potential's cell as it was.", "In our tests the cohesive energies of 22 transition metals missed by 0.4 eV per atom on average, and a compound carries its elements' errors in proportion.", "The states at the Fermi level are averaged over about 0.1 eV.", "A label such as Nb1 counts that element's sites, in the structure's order.", "The formation energy is relative to bcc Nb, fcc Rh and fcc Pd (ferromagnetic in r²SCAN, unlike the real metal; the moments lower that metal by about 10 meV per Pd atom).", "Our list of phases has no other structure of this formula, so none was compared."], "structure": {"cell": {"a": 3.843, "b": 3.919, "c": 16.311}, "sites": [["Nb", "2a", 0, 0, 0], ["Nb", "4j", 0.5, 0, 0.3724], ["Rh", "2c", 0.5, 0.5, 0], ["Rh", "4j", 0.5, 0, 0.1234], ["Pd", "4i", 0, 0, 0.2507]], "relaxed_in": "r²SCAN", "before_relaxation": {"source": "a calculated one from the Alexandria database", "space_group": "Immm", "cell": {"a": 3.89, "b": 3.96, "c": 16.359}, "sites": [["Nb", "2a", 0, 0, 0], ["Nb", "4j", 0.5, 0, 0.3731], ["Rh", "2c", 0.5, 0.5, 0], ["Rh", "4j", 0.5, 0, 0.1236], ["Pd", "4i", 0, 0, 0.2506]]}}, "values": {"formation_energy_eV_per_atom": -0.428, "energy_above_hull_meV_per_atom": 51, "cohesive_energy_eV_per_atom": 5.91, "band_gap_eV": 0.0, "states_at_fermi_level_per_eV_per_atom": 0.69, "unenhanced_sommerfeld_coefficient_mJ_per_K2_per_mol_of_atoms": 1.63, "density_g_per_cm3": 10.82, "volume_Å3_per_atom": 15.35, "magnetic_order": "none", "dimensions_of_bonding": 3, "is_polar": false, "nearest_neighbours_Å": {"Nb–Rh": 2.74, "Pd–Pd": 2.74}, "neighbours": {"Nb1": "8 Rh (4 at 2.74 and 4 at 2.78 Å) and 4 Nb at 2.86 Å [cuboctahedron]", "Nb2": "6 Rh (4 at 2.75 and 2 at 2.83 Å), 4 Pd (2 at 2.76 and 2 at 2.80 Å) and 2 Nb at 2.86 Å [cuboctahedron]", "Rh1": "8 Nb (4 at 2.74 and 4 at 2.83 Å) and 4 Rh at 2.81 Å [cuboctahedron]", "Rh2": "6 Nb (4 at 2.75 and 2 at 2.78 Å), 2 Rh at 2.81 Å and 4 Pd (2 at 2.83 and 2 at 2.84 Å) [cuboctahedron]", "Pd": "4 Pd at 2.74 Å, 4 Nb (2 at 2.76 and 2 at 2.80 Å) and 4 Rh (2 at 2.83 and 2 at 2.84 Å) [cuboctahedron]"}, "lowest_mixture_of_other_formulas": [{"formula": "NbPd2", "space_group": "Immm", "share_of_atoms": 0.375, "formation_energy_eV_per_atom": -0.436, "structure_is_from": "the Materials Project"}, {"formula": "NbRh", "space_group": "P4/mmm", "share_of_atoms": 0.375, "formation_energy_eV_per_atom": -0.452, "structure_is_from": "the Materials Project"}, {"formula": "NbRh3", "space_group": "P6_3/mmc", "share_of_atoms": 0.25, "formation_energy_eV_per_atom": -0.582, "structure_is_from": "the Materials Project"}], "energy_above_that_mixture_meV_per_atom": 51}, "notes_on_the_results": {"notes": ["No lower state came from starting with parallel or opposed spins. The first, coarse run had moments, which died in the relaxation."]}, "run_times": {"relaxation_and_ground_state": ["The learned potential PET-MAD, first guess at the structure, which DFT may not use (8 atoms): 10 s on 4 vCPUs (AMD EPYC).", "r²SCAN single point, 10 runs (8 atoms): from 6 s (243 k-points, light settings) to 16 s (720 k-points) on 4 vCPUs (Intel Xeon), summing to 2.0 min.", "r²SCAN single point, 4 runs (16 atoms, spin-polarised, light settings): from 12 s (160 k-points) to 24 s (200 k-points) on 16 vCPUs (AMD EPYC), summing to 74 s.", "r²SCAN relaxation, 3 runs (8 atoms): from 13 s (720 k-points, 4 steps) to 18 s (320 k-points, spin-polarised, 7 steps) on 16 vCPUs (AMD EPYC), summing to 48 s.", "r²SCAN single point with band energies (8 atoms, 392 k-points, bands at 296 k-points): 12 s on 16 vCPUs (AMD EPYC).", "Together these used 44 vCPU-minutes."]}}